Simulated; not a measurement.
{"formula": "K3CuTe2", "space_group": "R-3c", "property": "electric field gradients and quadrupole couplings", "method": {"name": "r²SCAN+rVV10", "program": "dft", "known_error": "In our tests on 74 crystals, 83 quadrupole couplings of various elements lay typically 10% from the measured ones, and within 25% four times in five, though small ones can be far off."}, "notes": ["The gradients are for atoms at rest. Vzz is the tensor's principal value of largest size. A coupling is the size of eQVzz/h, for the isotope's tabulated quadrupole moment Q (Stone, IAEA, INDC(NDS)-0833, 2021).", "Spin–orbit coupling is left out, which can move the gradients at and beside Te. In our tests it moved some heavy elements' by next to nothing, and Bi's in Bi₂Se₃ by over half.", "The remaining notes are on the crystal's structure and ground state.", "r²SCAN+rVV10 puts Cu's and Ag's filled d levels too high, so such a compound's gap is typically 0.6 to 1.1 eV too narrow, and can close.", "With spin–orbit coupling a gap in r²SCAN+rVV10 is usually too narrow, so it needn't be nearer the real one than the gap without."], "values": {"sites": {"K": {"Vzz_1e21_V_per_m2": 1.37, "asymmetry": 0.27, "isotope": "39K", "quadrupole_coupling_size_MHz": 2.0, "highest_NQR_line_MHz": 1.01}, "Cu": {"Vzz_1e21_V_per_m2": -8.74, "asymmetry": 0.0, "Vzz_axis": "along c (towards a neighbouring Te)", "isotope": "63Cu", "quadrupole_coupling_size_MHz": 46.5, "highest_NQR_line_MHz": 23.2}, "Te": {"Vzz_1e21_V_per_m2": 14.2, "asymmetry": 0.0}}}, "structure": {"cell": {"a": 9.38, "c": 18.767}, "sites": [["K", "18e", 0.2879, 0, 0.25], ["Cu", "6b", 0, 0, 0], ["Te", "12c", 0, 0, 0.1289]], "relaxed_in": "r²SCAN+rVV10", "starting_structure": "a calculated one, made by putting other elements into a structure from the Materials Project or the Crystallography Open Database and relaxing it with the learned potential PET-OMat"}, "ground_state": {"method": "r²SCAN+rVV10", "program": "dft", "energy_above_hull_meV_per_atom": 58, "magnetic_order": "none"}, "notes_on_the_results": {"notes": ["By Löwdin's projections, Cu's d orbitals hold 9.85 electrons, and dxy + dx²−y² − (dxz + dyz)/2 − dz² is +0.12, with z along the axis of Vzz. These counts move charge from anions to cations, so they compare only between sites with like neighbours, and to about 0.03 electron. A positive imbalance makes Vzz more positive, but uneven p orbitals, which aren't counted, often outweigh it."]}, "run_times": {"this_property": ["r²SCAN+rVV10 single point with electric field gradients (12 atoms, 80 k-points): 31 s on 4 vCPUs (Intel Xeon).", "r²SCAN+rVV10 single point (12 atoms, 80 k-points): 40 s on 4 vCPUs (Intel Xeon).", "Together these used 4.7 vCPU-minutes."]}}